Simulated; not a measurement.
{"formula": "RbCoF3", "space_group": "Pm-3m", "property": "the electronic and static permittivities, Born charges and optical vibrations at Γ", "method": {"name": "the dielectric response, starting from the crystal as relaxed in r²SCAN+U (U = 2.3 eV on Co)", "program": "our DFT code", "run_in": "r²SCAN+U, with HSE06's ε∞", "as_run": ["Our DFT code calculated the vibrations at Γ and the Born charges in r²SCAN+U, from the forces and the Berry phases with atoms moved, for the relaxed crystal, in its magnetic order and averaged over that order's domains. Perturbation theory here doesn't take that functional with spin, so the electronic permittivity is HSE06's, on the same structure. In our tests HSE06's electronic permittivity was 5% below the measured one in MnO, and 7 to 25% below PBEsol+U's in four oxides."], "by_quantity": ["birefringence: HSE06, on the structure from r²SCAN+U, of the electrons alone, at long wavelengths; in size", "electronic permittivity: HSE06, on the structure from r²SCAN+U", "refractive index: HSE06, on the structure from r²SCAN+U, of the electrons alone, at long wavelengths"], "in_general": "Perturbation theory gives the electronic permittivity and, except in most magnets, the Born charges. Where it can't take the ground state's functional, another stands in. Harmonic vibrations give the ions' part. Against measurements, r²SCAN's electronic permittivity was typically 5% off (HSE06's 2%), at worst 31% high or 66% low, and the top frequency 3%. Across 120 crystals, r²SCAN's static permittivity was typically 4% off below 20, and 21% above. Our DFT code gives the electrons' response and force constants. A repeat uses VASP. Our own scripts take slopes where runs give only forces or Berry phases, impose symmetry and sum rules, find the modes, and apply Gonze and Lee's formulas.", "caveats": ["Those differ slightly, which adds to the error of any difference between the runs, and can by itself fail a check."]}, "notes": ["Our DFT code calculated the vibrations at Γ and the Born charges in r²SCAN+U, from the forces and the Berry phases with atoms moved, for the relaxed crystal, in its magnetic order and averaged over that order's domains. Perturbation theory here doesn't take that functional with spin, so the electronic permittivity is HSE06's, on the same structure. In our tests HSE06's electronic permittivity was 5% below the measured one in MnO, and 7 to 25% below PBEsol+U's in four oxides."], "structure": {"cell": {"a": 4.123}, "sites": [["Rb", "1a", 0, 0, 0], ["Co", "1b", 0.5, 0.5, 0.5], ["F", "3c", 0, 0.5, 0.5]], "relaxed_in": "r²SCAN+U (U = 2.3 eV on Co)", "starting_structure": "a calculated one from the Materials Cloud three-dimensional crystals database, as copied in the data set Massive Atomic Diversity"}, "values": {"electronic_permittivity": "2.36 (in HSE06, on the structure from r²SCAN+U)", "static_permittivity": 6.2, "refractive_index": "1.538 (in HSE06, on the structure from r²SCAN+U)", "birefringence": "0 (in HSE06, on the structure from r²SCAN+U)", "lowest_optical_vibration_at_Γ_in_cm⁻¹": "125 (in r²SCAN+U)", "highest_vibration_at_Γ_without_the_longitudinal_shift_in_cm⁻¹": "391 (in r²SCAN+U)", "highest_vibration_at_Γ_with_the_longitudinal_shift_in_cm⁻¹": 477}, "notes_on_the_results": {"notes": ["Electronic permittivity ε∞, with the ions held: 2.36. Well below the gap and above the vibrations, the mean gives a refractive index of 1.538.", "Born charges in e, as means over directions: Rb +1.26, Co +2.30, F −1.19 (principal values −1.76, −0.90 and −0.90).", "Static permittivity, with the ions free and the cell held: 6.18. Of the 3.82 that the ions add to the mean, 2.20 comes from the vibration at 228 cm⁻¹ (kinetic energy 71% F and 28% Co), 0.81 from that at 391 cm⁻¹ (86% F and 14% Co) and 0.81 from that at 125 cm⁻¹ (57% Rb, 28% Co and 15% F). The polar vibrations' mean frequency, weighted by what each adds and taken over inverse squares, is 196 cm⁻¹.", "Optical vibrations at Γ, without the longitudinal shift, in cm⁻¹: 125* (×3), 194 (×3), 228* (×3), 391* (×3). Those marked * are infrared-active. The lowest one's kinetic energy is 57% Rb, 28% Co and 15% F, and the highest one's 86% F and 14% Co. With the field that a long polar wave brings, the highest frequency in any direction is 477 cm⁻¹, and that vibration's kinetic energy is 75% F and 24% Co.", "For comparison, the crystal was relaxed again and calculated wholly in PBEsol, with a U of 3.32 eV on Co. Its volume there is 1.0% smaller, and its space group is Imma. That gives a mean electronic permittivity of 2.68 and a static one of 7.12, with the lowest vibration at 99 cm⁻¹."]}, "run_times": {"this_calculation": ["Our DFT code, r²SCAN+U finite-difference Γ-point phonons with their ground state (10 atoms, 4×4×4 k-mesh, spin-polarised): 3.7 min on 16 vCPUs (AMD EPYC).", "Our DFT code, r²SCAN+U single point with Berry-phase polarisation, 5 runs (10 atoms, 4×4×4 k-mesh, spin-polarised): 35 to 85 s each on 4 vCPUs, summing to 4.9 min.", "Our DFT code, HSE06 single point (10 atoms, 16 k-points, spin-polarised): 21 s on 16 vCPUs (Intel Xeon).", "Our DFT code, HSE06 DFPT permittivity and Born charges with their ground state (10 atoms, 16 k-points, spin-polarised): 64 s on 16 vCPUs (Intel Xeon).", "Our DFT code, PBEsol+U single point (10 atoms, 4×4×4 k-mesh, spin-polarised): 19 s on 4 vCPUs (Intel Xeon).", "Our DFT code, PBEsol+U search for the lowest filling of the orbitals, 3 runs (10 atoms, 16 k-points, spin-polarised, light settings): 10 to 28 s each on 4 vCPUs, summing to 60 s.", "Our DFT code, PBEsol+U single point, 7 runs (10 atoms, spin-polarised): from 6 s to 39 s (both of those: 4×4×4 k-mesh) on 4 vCPUs, summing to 2.1 min.", "Our DFT code, PBEsol+U relaxation (10 atoms, 4×4×4 k-mesh, spin-polarised, 6 steps): 14 s on 4 vCPUs (AMD EPYC).", "Our DFT code, PBEsol+U relaxation, 2 runs (10 atoms, spin-polarised): 6 s (4×4×4 k-mesh, 4 steps) and 7 s (300 k-points, 2 steps) on 16 vCPUs (AMD EPYC).", "Our DFT code, PBEsol+U single point with band energies, 2 runs (10 atoms, 300 k-points, spin-polarised): 8 s (bands at 43 k-points) and 84 s (bands at 134 k-points) on 16 vCPUs.", "Our DFT code, PBEsol+U single point with band energies (10 atoms, 300 k-points, bands at 11 k-points, spin-polarised): 39 s on 4 vCPUs (Intel Xeon).", "Our DFT code, PBEsol+U DFPT Γ-point phonons, permittivity and Born charges with their ground state (10 atoms, 4×4×4 k-mesh, spin-polarised): 88 s on 16 vCPUs (AMD EPYC).", "Together these used 2.8 vCPU-hours."]}}